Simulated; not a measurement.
{"formula": "Sr4BiNTe", "space_group": "I4mm", "property": "Raman spectrum", "method": {"name": "harmonic modes at Γ, from force constants by displacements in r²SCAN+rVV10, and Born charges and Raman tensors by perturbation theory in r²SCAN, with Placzek's formula for a powder's areas at 532 nm and 300 K, off resonance", "program": "The DFT code, with our own scripts for the modes, their symmetries and their areas", "known_error": "In our tests on 40 insulators, half of 110 measured Raman lines were met within 1.4%, and nine in ten within 7%; the line of largest area was the one that is measured strongest in 8 of 10 crystals (whose spectra we took from memory), and no efficiency was set against a measured one."}, "notes": ["Strongest means of largest area. Widths aren't calculated, and a narrow line may stand taller.", "Only a few kinds of bond are examined in naming a mode's motion, so it may also stretch others.", "The vibrations are calculated without spin–orbit coupling, which can shift them with such heavy atoms.", "Stability away from Γ wasn't calculated.", "The remaining notes are on the crystal's structure and ground state.", "Without spin–orbit coupling, the gap in r²SCAN+rVV10 of a compound of Pb, Bi or Po can be far wider than the real one, as it is in PbTe and Bi₂Te₃.", "With spin–orbit coupling a gap in r²SCAN+rVV10 is usually too narrow, so it needn't be nearer the real one than the gap without."], "caution": "Some of these results are doubtful; see the notes after them.", "structure": {"cell": {"a": 5.073, "c": 17.073}, "sites": [["Sr", "2a", 0, 0, 0], ["Sr", "2a", 0, 0, 0.3198], ["Sr", "4b", 0, 0.5, 0.1603], ["Bi", "2a", 0, 0, 0.8003], ["N", "2a", 0, 0, 0.1457], ["Te", "2a", 0, 0, 0.5173]], "relaxed_in": "r²SCAN+rVV10", "starting_structure": "a calculated one, made by putting other elements into a structure from the Materials Project or the Crystallography Open Database and relaxing it with the learned potential PET-OMat"}, "values": {"lines_allowed_by_symmetry": 12, "strongest_line_cm-1": 317, "strongest_line_percent_of_area": 36, "strongest_line_efficiency_1e-9_per_cm_per_sr": 1000, "total_efficiency_1e-9_per_cm_per_sr": 2900, "lines": [{"frequency_cm-1": 60, "symmetry": "E", "area_percent_of_strongest": 2, "kinetic_energy_and_motion": "Bi 45%, Te 33%, Sr 22%"}, {"frequency_cm-1": 78, "symmetry": "E", "area_percent_of_strongest": 6, "kinetic_energy_and_motion": "Sr 60%, Te 36%"}, {"frequency_cm-1": 88, "symmetry": "A1", "area_percent_of_strongest": 4, "kinetic_energy_and_motion": "Bi 43%, Sr 42%"}, {"frequency_cm-1": 89, "symmetry": "E", "area_percent_of_strongest": 3, "kinetic_energy_and_motion": "Sr 88%"}, {"frequency_cm-1": 92, "symmetry": "E", "area_percent_of_strongest": 12, "kinetic_energy_and_motion": "Sr 78%, Bi 22%"}, {"frequency_cm-1": 98, "symmetry": "B1", "area_percent_of_strongest": "<1", "kinetic_energy_and_motion": "Sr 100%"}, {"frequency_cm-1": 102, "symmetry": "A1", "area_percent_of_strongest": 34, "kinetic_energy_and_motion": "Sr 49%, Te 36%"}, {"frequency_cm-1": 109, "symmetry": "A1", "area_percent_of_strongest": 51, "kinetic_energy_and_motion": "Sr 51%, Te 31%, Bi 15%"}, {"frequency_cm-1": 160, "symmetry": "A1", "area_percent_of_strongest": 7, "kinetic_energy_and_motion": "Sr 100%"}, {"frequency_cm-1": 161, "symmetry": "E", "area_percent_of_strongest": 3, "kinetic_energy_and_motion": "Sr 97%"}, {"frequency_cm-1": 313, "symmetry": "E", "area_percent_of_strongest": 56, "kinetic_energy_and_motion": "N 94%; stretches Sr–N"}, {"frequency_cm-1": 317, "symmetry": "A1", "area_percent_of_strongest": 100, "kinetic_energy_and_motion": "N 91%; stretches Sr–N"}], "optical_modes_by_where_symmetry_allows_them": {"Raman": "B1", "Raman and infrared": "5A1 + 6E"}, "mean_electronic_permittivity": 7.22}, "ground_state": {"method": "r²SCAN+rVV10", "program": "dft", "energy_above_hull_meV_per_atom": 31, "magnetic_order": "none"}, "notes_on_the_results": {"notes": ["In the vibration at 317 cm⁻¹, with the largest move of an atom taken as 0.1 Å, the first-order changes of length include −0.09 to +0.11 Å for Sr–N (2.49 to 2.97 Å long, and changing most at 2.49).", "For the three strongest lines, the sites with at least 15% of the kinetic energy are: N (91%) in the A1 line at 317 cm⁻¹; N (94%) in the E line at 313 cm⁻¹; Te (31%), Sr3 (31%), Sr1 (19%) and Bi (15%) in the A1 line at 109 cm⁻¹. An element's sites are numbered in the structure's order.", "With a least direct gap of only 1.04 eV in r²SCAN+rVV10, the Raman strengths are rough, and in our test a gap of 1.2 eV gave ZnO the wrong strongest line. They grow fast as a gap narrows, so any error in the gap shows in them, and a laser of 2.33 eV that is near the real gap, or above it, gives other strengths, by resonance.", "Polar modes are given at their transverse frequencies, with only the Raman area that is scattered within about 15 cm⁻¹ of those. Their longitudinal and oblique waves scatter at other frequencies, up to 375 cm⁻¹, and are left out of the lines, the total and the shares."]}, "run_times": {"this_property": ["r²SCAN+rVV10 finite-difference Γ-point phonons with their ground state (7 atoms, 100 k-points): 30 s on 16 vCPUs (Intel Xeon 6975P-C).", "r²SCAN DFPT permittivity and Born charges with their ground state (7 atoms, 100 k-points, further k-points of its own for the field's response): 25 s on 16 vCPUs (AMD EPYC).", "r²SCAN DFPT Raman tensors and χ⁽²⁾ with their ground state (7 atoms, 5×5×5 k-mesh, 12×12×12 k-mesh for the density and further k-points of its own for the field's response): 4.3 min on 16 vCPUs (Intel Xeon).", "Together these used 83 vCPU-minutes."]}}